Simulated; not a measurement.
{"material": "LuB₂ on AlGaN₂(0001)", "family": "contacts to nitride semiconductors", "design": {"semiconductor": "AlGaN2", "face": "(0001)", "contact": "LuB2"}, "name": "LuB₂ on AlGaN₂(0001)", "semiconductor": "AlGaN2", "semiconductor_face": "(0001)", "contact": "LuB2", "contact_structure": "relaxed from COD 1510749", "contact_space_group": "P6/mmm", "spin": "none, so any magnetic order is left out", "terminating_element": null, "segregated_element": null, "method": "Periodic cells of alternating semiconductor and contact, each with two interfaces and its own orientation of the contact, which takes the strain. The learned potential PET-MAD chose each cell's endings and arrangement. Our DFT code then relaxed all but the semiconductor's middle in r²SCAN (PAW, 480 eV). That build's own runs of the bulk crystals set its energies and levels against tables of the crystals' lattices, energies of formation and HSE06 band edges. A barrier joins r²SCAN's Fermi level to the bulk's HSE06 band edges through the electrostatic potential in that middle, with spin–orbit coupling in the valence edge. It is the named face's, and the interface energy is the mean of that face's and the opposite one's. The interface energy is against the bulk semiconductor and the strained contact, whose strain energy is the learned potential's, at the chemical potentials given, which are in the middle of any range that is left free, and against the pure element for any added atoms. That with no reservoir has each cell at the potentials that favour it least, of those that the two crystals allow with the difference between the two mixed elements held as given. A relaxation has settled once its forces are under 0.12 eV/Å and the next step promises under 0.03 eV, or once they are under 0.35 eV/Å and two steps have gained under 0.03 eV.", "check_against_measurements": {"summary": "This method failed its comparison with measurements on such contacts. Against published electron barriers of 13 contacts on GaN and AlN, it was 1.16 eV off (root mean square), though studies of n-type and p-type layers differ by more than that among themselves. Within one study, the difference between two contacts was 1.00 eV off, which is worse than the 0.42 eV of predicting none. AlGaN₂, BN, most compounds and interface energies are unchecked. That comparison came before the search was made to favour stoichiometric faces, and a rerun of most of its cases was still worse than predicting none. The calculated gaps of GaN and AlN are 3.15 and 5.61 eV, against a measured 3.43 (Liu et al., MRS Proceedings) and 6.02 (Physical Review B 82, 075208, 2010). So these values are this method's, and aren't known to be a real contact's.", "properties": {}}, "notes": ["across this face the ordered alloy is a stack of pure planes, and each face is tried with only three of its four endings, so which parent compound's layer the contact meets, and a surplus of up to a plane, needn't be a preference", "on this polar face the barrier is rough, as the potential's slope in the semiconductor's middle is followed in a straight line to the face", "the 4f electrons of Lu are held in the core, as for a trivalent atom", "every interface is clean and at 0 K; the search lets the outer 3 to 4 Å of each crystal mix, which for a reactive metal can take up most or all of the contact, as that may be only 11 Å thick", "the search is short and can miss the lowest arrangement, and the barriers have no image lowering or band bending", "the k-mesh is shifted to leave out the zone's centre, so states at a band's very edge aren't sampled; a negative barrier means that the Fermi level lies in the band, and its size is rough", "VASP supplied the band edges' small steps from the k-mesh to the true extrema, and the spin–orbit shift", "the two mixed elements' chemical potentials differ as the energies of formation of AlN and GaN do, or as nearly as the contact allows", "in choosing the cells, any more or less N than a stoichiometric face has was priced at whichever end of the semiconductor's range of chemical potentials favours it least", "AlGaN₂ is an ordered crystal, which stands for the alloy with equal parts", "the search could add or remove outer atoms, so the element that meets the contact needn't be the one that usually ends this face"], "caution": "Some of these results are doubtful; see the notes after them.", "electron_barrier_eV": null, "hole_barrier_eV": null, "hse06_band_gap_eV": 4.18, "interface_energy_J_per_m2": -0.49, "interface_energy_with_no_reservoir_J_per_m2": 1.55, "values_are": "means over the cells", "cells_without_a_result": 0, "barrier_standard_error_eV": null, "barrier_standard_error_is": null, "chemical_potentials_against_the_elements_eV": {"Al": -2.6, "Ga": -0.65, "N": -0.65, "Lu": -1.14, "B": -0.57}, "cells": [{"contact_face": "(0001)", "contact_strains_percent": [-2.7, -2.7], "area_angstrom2": 25.7, "formula": "Al12B19Ga11Lu13N27", "electron_barrier_eV": null, "hole_barrier_eV": null, "interface_energy_J_per_m2": -0.49, "rough_electron_barrier_at_the_opposite_face_eV": null, "k_mesh": [6, 6, 1], "largest_force_eV_per_angstrom": 0.109, "relaxation_settled": true, "thickest_mixed_layer_angstrom": 0.9, "contact_atoms": 32, "contact_atoms_over_3.6_angstrom_from_the_semiconductors": 17, "structure_from_the_learned_potential": {"lattice_angstrom": [[0.0, 5.448, 0.0], [-4.718, -2.724, 0.0], [-0.013, -1.816, 34.937]], "species": ["B", "B", "B", "B", "B", "B", "Lu", "Lu", "Lu", "N", "N", "N", "Ga", "Ga", "Lu", "N", "N", "N", "Al", "Al", "Al", "N", "N", "N", "Ga", "Ga", "Ga", "N", "N", "N", "Al", "Al", "Al", "N", "N", "N", "Ga", "Ga", "Ga", "N", "N", "N", "Al", "Al", "Al", "N", "N", "N", "Ga", "Ga", "Ga", "N", "N", "N", "Al", "Al", "Al", "B", "N", "N", "N", "Lu", "Lu", "Lu", "B", "B", "B", "B", "B", "B", "Lu", "Lu", "Lu", "B", "B", "B", "B", "B", "B", "Lu", "Lu", "Lu"], "cartesian_positions_angstrom": [[-3.137, -0.003, -14.382], [-1.563, 2.724, -14.382], [0.007, 5.448, -14.382], [-3.136, 1.816, -14.348], [0.01, 1.816, -14.338], [-1.563, 4.54, -14.338], [0.006, 3.633, -12.578], [-1.561, 0.91, -12.577], [-3.136, -1.809, -12.578], [-1.48, 2.777, -10.879], [-3.14, -0.098, -10.878], [-0.082, 0.053, -10.876], [-1.567, -0.906, -9.985], [0.005, 1.819, -9.985], [-3.139, 1.818, -9.891], [0.002, 1.815, -8.026], [-1.572, 4.54, -8.026], [-3.144, 1.816, -7.772], [-3.145, -0.009, -7.295], [-0.007, 0.004, -7.296], [-1.563, 2.729, -7.295], [-3.146, -0.022, -5.444], [-0.021, 0.013, -5.444], [-1.553, 2.737, -5.443], [-4.719, -0.907, -4.727], [-1.573, 4.542, -4.727], [-3.146, 1.818, -4.762], [-4.718, -0.908, -2.798], [-1.573, 4.54, -2.798], [-3.145, 1.816, -2.798], [-3.145, 0.0, -2.226], [0.0, 0.0, -2.226], [-1.573, 2.724, -2.226], [-3.145, 0.0, -0.334], [0.0, 0.0, -0.334], [-1.573, 2.724, -0.334], [-4.718, -0.908, 0.334], [-1.573, 4.54, 0.334], [-3.145, 1.816, 0.334], [-4.718, -0.908, 2.3], [-1.573, 4.54, 2.3], [-3.145, 1.816, 2.3], [-3.145, 0.0, 2.872], [0.0, 0.0, 2.872], [-1.573, 2.724, 2.872], [-3.147, -0.003, 4.772], [0.002, 0.002, 4.773], [-1.577, 2.726, 4.772], [-4.723, -0.905, 5.42], [-1.57, 4.543, 5.42], [-3.146, 1.812, 5.42], [-0.011, 1.822, 7.399], [-3.146, 1.804, 7.399], [-1.563, -0.902, 7.4], [-0.002, -0.0, 7.952], [-1.573, 2.723, 7.954], [-3.147, 0.002, 7.954], [-3.149, -1.818, 9.771], [-4.451, -2.57, 9.85], [-3.148, -0.313, 9.851], [-1.845, 2.879, 9.852], [-0.117, 1.879, 11.259], [-1.47, -0.845, 11.263], [-3.152, 1.69, 11.263], [-3.15, -1.819, 13.064], [-0.005, 3.629, 13.104], [-1.578, 0.905, 13.104], [-4.706, -2.717, 13.138], [-3.15, -0.021, 13.139], [-1.593, 2.731, 13.14], [-3.151, 1.816, 14.983], [-0.006, 1.816, 14.983], [-1.579, -0.908, 14.983], [-3.149, -0.001, 16.845], [-0.004, -0.002, 16.845], [-1.576, 2.722, 16.845], [-1.578, 0.906, 16.838], [-3.151, -1.818, 16.836], [-0.005, 3.63, 16.838], [-3.151, 1.818, 18.699], [-0.006, 1.817, 18.699], [-1.579, -0.907, 18.699]]}, "structure_relaxed_in_r2scan": {"lattice_angstrom": [[0.0, 5.448, 0.0], [-4.718, -2.724, 0.0], [0.002, -1.822, 34.996]], "species": ["B", "B", "B", "B", "B", "B", "Lu", "Lu", "Lu", "N", "N", "N", "Ga", "Ga", "Lu", "N", "N", "N", "Al", "Al", "Al", "N", "N", "N", "Ga", "Ga", "Ga", "N", "N", "N", "Al", "Al", "Al", "N", "N", "N", "Ga", "Ga", "Ga", "N", "N", "N", "Al", "Al", "Al", "N", "N", "N", "Ga", "Ga", "Ga", "N", "N", "N", "Al", "Al", "Al", "B", "N", "N", "N", "Lu", "Lu", "Lu", "B", "B", "B", "B", "B", "B", "Lu", "Lu", "Lu", "B", "B", "B", "B", "B", "B", "Lu", "Lu", "Lu"], "cartesian_positions_angstrom": [[-3.147, 0.003, -14.376], [-1.573, 2.728, -14.379], [-0.002, 5.453, -14.378], [-3.147, 1.82, -14.364], [-0.002, 1.82, -14.363], [-1.575, 4.544, -14.364], [-0.01, 3.637, -12.598], [-1.572, 0.908, -12.598], [-3.15, -1.804, -12.597], [-1.472, 2.778, -10.842], [-3.14, -0.11, -10.84], [-0.088, 0.054, -10.847], [-1.566, -0.908, -10.009], [0.005, 1.815, -10.009], [-3.14, 1.816, -9.908], [0.002, 1.815, -7.984], [-1.57, 4.54, -7.984], [-3.143, 1.816, -7.759], [-3.143, -0.014, -7.311], [-0.01, 0.006, -7.31], [-1.558, 2.731, -7.31], [-3.144, -0.021, -5.426], [-0.017, 0.01, -5.426], [-1.554, 2.734, -5.426], [-4.717, -0.908, -4.74], [-1.572, 4.54, -4.74], [-3.144, 1.816, -4.778], [-4.718, -0.908, -2.798], [-1.573, 4.54, -2.798], [-3.145, 1.816, -2.798], [-3.145, 0.0, -2.226], [0.0, 0.0, -2.226], [-1.573, 2.724, -2.226], [-3.145, 0.0, -0.334], [0.0, 0.0, -0.334], [-1.573, 2.724, -0.334], [-4.718, -0.908, 0.334], [-1.573, 4.54, 0.334], [-3.145, 1.816, 0.334], [-4.718, -0.908, 2.3], [-1.573, 4.54, 2.3], [-3.145, 1.816, 2.3], [-3.145, 0.0, 2.872], [0.0, 0.0, 2.872], [-1.573, 2.724, 2.872], [-3.147, -0.003, 4.754], [0.002, 0.002, 4.754], [-1.577, 2.726, 4.754], [-4.724, -0.905, 5.434], [-1.57, 4.543, 5.434], [-3.147, 1.811, 5.434], [-0.013, 1.823, 7.381], [-3.15, 1.806, 7.38], [-1.566, -0.902, 7.38], [-0.007, -0.001, 7.979], [-1.574, 2.723, 7.979], [-3.148, 0.004, 7.979], [-3.15, -1.815, 9.767], [-4.46, -2.57, 9.844], [-3.151, -0.304, 9.844], [-1.845, 2.88, 9.841], [-0.08, 1.861, 11.279], [-1.482, -0.86, 11.265], [-3.143, 1.71, 11.264], [-3.144, -1.819, 13.09], [-0.001, 3.633, 13.13], [-1.574, 0.906, 13.13], [-4.7, -2.72, 13.137], [-3.142, -0.02, 13.136], [-1.587, 2.731, 13.138], [-3.146, 1.808, 15.003], [-0.002, 1.815, 15.001], [-1.569, -0.905, 15.003], [-3.144, -0.006, 16.864], [0.005, -0.001, 16.862], [-1.573, 2.723, 16.862], [-1.574, 0.907, 16.872], [-3.147, -1.817, 16.882], [-0.002, 3.631, 16.871], [-3.144, 1.815, 18.733], [-0.001, 1.814, 18.733], [-1.572, -0.911, 18.733]]}}], "notes_on_the_results": {"why_null": "Values of electron_barrier_eV, hole_barrier_eV, barrier_standard_error_eV, barrier_standard_error_is and rough_electron_barrier_at_the_opposite_face_eV that aren't known to be sound are left out.", "notes": ["in cell 1 the two interfaces together hold much more N than the semiconductor's formula gives, as the search could add and remove atoms; a real contact with less N to draw on could have another barrier", "a negative interface energy may mean that the two crystals gain by reacting, or may come from where a free chemical potential was put in its range. The barrier is that of the arrangements found, and another search could give a different one", "the search could add or remove atoms at the chemical potentials given, as if from a reservoir, and the interface energy includes what that gained; had the two crystals been their only source, with pure elements left over or the alloy's proportions shifted, the same cells would give 1.55 J/m², or less if those elements reacted in turn", "the bulk lattices, and any relaxation that isn't's, with its printed forces, are from older builds, which hold a lanthanide's 4f shell in the core by other PAW files: pslibrary's, with an added f projector"]}, "run_times": ["structure search with the learned potential PET-MAD, 2 runs (82 to 186 atoms): 339 to 716 s each on 16 vCPUs (AMD EPYC, Intel Xeon).", "r²SCAN relaxation in our DFT code (82 atoms): 595 s on 16 vCPUs (Intel Xeon).", "r²SCAN single point of a contact's cell in our DFT code (82 atoms): 33 s on 16 vCPUs (AMD EPYC).", "r²SCAN single point of the bulk semiconductor in our DFT code (4 atoms): 4 s on 16 vCPUs (AMD EPYC).", "r²SCAN single points of the bulk references in our DFT code, 4 runs (2 to 12 atoms): 4 to 9 s each on 8 vCPUs (AMD EPYC, Intel Xeon).", "r²SCAN single points of the bulk references in our DFT code, 3 runs (1 to 4 atoms): 4 to 7 s each on 16 vCPUs (AMD EPYC)."]}